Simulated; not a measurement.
{"material": "CoAl(110) on Ta-ended Ta₂B(001) (CuAl₂ structure)", "family": "metal films on borides", "design": {"metal": "CoAl(110)", "substrate": "Ta2B(001):Ta"}, "interface": "CoAl(110) on Ta-ended Ta₂B(001) (CuAl₂ structure)", "metal_structure": "caesium chloride", "model": "A clean film on a clean face, at 0 K. It is strained to a common cell with at least six of its atoms to a layer, and never to a smaller one or a multiple of that, even where the two lattices match, so it usually meets the face at many different sites. The work of adhesion is the work to part them, or twice the metal's surface energy if that is less. The contact angle follows from it by the Young–Dupré equation.", "method": "r²SCAN+rVV10 with PAW at 450 eV, in the DFT code. The learned potential PET-MAD searched for the face's reconstruction and the film's placing, and DFT relaxed the lowest that it found, with the ceramic's lower half held and the film's outer layers rigid. There is no dipole correction. Each material's crystal and surface energy, and an insulator's band edges, were calculated once beforehand, and aren't among this design's timed runs.", "check_against_measurements": {"summary": "The work of adhesion was compared with published wetting, mostly read at second hand (Samsonov 1973, Passerone 2006 and 2007, and others). Nearly all is of liquid drops, whose works were divided by 0.78, the median ratio of the liquids' measured tensions to the calculated surface energies. On 18 pairs, changes were 1.21 J/m² off, against 1.36 for predicting none. All 18 were calculated to wet fully, though 13 were measured at over 90°, perhaps on oxidised faces. Each value is then twice the metal's surface energy, whatever the substrate. With one disputed pair, Cu on TiB₂, the method is no better than predicting no change. The height is unchecked. Those pairs are all on TiB₂, ZrB₂ and HfB₂, so the other borides are unchecked, as are films of Sb, Bi and compounds.", "properties": {"work of adhesion": {"bar": "missed, with an error in a change of 1.21 J/m² where at most 0.45 was allowed, and 55% of signs right where 80% were needed", "least_change_taken_as_resolved": "1.3 J/m²"}}}, "warnings": ["This face's ending names its highest atoms, or an ionic crystal's highest cation, which needn't make up its whole outer plane.", "The film is perfectly ordered, and none of its elements is let gather at a face. Its contact angle is only formal."], "work_of_adhesion_J_per_m2": 4.59, "work_to_part_J_per_m2": 4.59, "work_to_part_before_sides_relax_J_per_m2": 4.94, "work_to_part_by_PET_MAD_J_per_m2": 4.02, "given_back_as_sides_relax_J_per_m2": {"film": 0.24, "ceramic": 0.11}, "contact_angle_degrees": 44, "metal_surface_energy_J_per_m2": 2.67, "ceramic_surface_energy_mean_of_both_faces_J_per_m2": 3.34, "first_layer_above_highest_ceramic_atom_angstrom": 2.27, "first_layer_to_nearest_ceramic_atom": {"Al–Ta": {"least_angstrom": 2.69, "mean_angstrom": 2.78, "film_atoms": 6, "film_atoms_near_the_least": 6, "near_means_within_angstrom": 0.35}, "Al–B": {"least_angstrom": 3.35, "mean_angstrom": 3.88, "film_atoms": 6, "film_atoms_near_the_least": 2, "near_means_within_angstrom": 0.35}, "Co–Ta": {"least_angstrom": 2.43, "mean_angstrom": 2.5, "film_atoms": 6, "film_atoms_near_the_least": 6, "near_means_within_angstrom": 0.35}, "Co–B": {"least_angstrom": 3.83, "mean_angstrom": 3.9, "film_atoms": 6, "film_atoms_near_the_least": 6, "near_means_within_angstrom": 0.35}}, "in_the_top_angstrom_of_a_cell_of_the_bare_face": "4 Ta", "area_angstrom2": 66.7, "film_principal_strains": [0.0248, -0.0338], "angle_as_laid_between_film_shortest_in_plane_bond_and_face_shortest_repeat_degrees": 36.9, "k_mesh": [5, 2, 1], "crystals": ["Ta₂B is indexed in I4/mcm, with a = 5.775 Å, c = 4.853 Å, as DFT relaxed it. It started from the Crystallography Open Database's entry 1511330, which PET-MAD relaxed first.", "CoAl is indexed in Pm-3m, with a = 2.818 Å, as DFT relaxed it. It started from the Materials Project's entry mp-284, which PET-MAD relaxed first."], "structure_relaxed_by_PET_MAD": {"cell_angstrom": [[5.775, 0.0, 0.0], [0.0, 11.55, 0.0], [0.0, 0.0, 27.273]], "elements": ["Ta", "Ta", "Ta", "Ta", "Ta", "Ta", "Ta", "Ta", "B", "B", "B", "B", "Ta", "Ta", "Ta", "Ta", "Ta", "Ta", "Ta", "Ta", "B", "B", "B", "B", "Ta", "Ta", "Ta", "Ta", "Ta", "Ta", "Ta", "Ta", "B", "B", "B", "B", "Ta", "Ta", "Ta", "Ta", "Ta", "Ta", "Ta", "Ta", "B", "B", "B", "B", "Al", "Al", "Al", "Al", "Al", "Al", "Co", "Co", "Co", "Co", "Co", "Co", "Al", "Al", "Al", "Al", "Al", "Al", "Co", "Co", "Co", "Co", "Co", "Co", "Al", "Al", "Al", "Al", "Al", "Al", "Co", "Co", "Co", "Co", "Co", "Co", "Al", "Al", "Al", "Al", "Al", "Al", "Co", "Co", "Co", "Co", "Co", "Co"], "positions_angstrom": [[4.76, 9.695, 13.447], [4.694, 3.833, 13.485], [0.909, 7.638, 13.492], [1.18, 1.916, 13.452], [1.849, 10.612, 13.489], [1.856, 4.748, 13.432], [3.8, 6.778, 13.493], [4.054, 0.984, 13.435], [2.854, 8.665, 12.285], [2.909, 2.888, 12.149], [0.026, 11.546, 12.174], [-0.04, 5.766, 12.275], [1.902, 6.74, 11.04], [1.945, 0.956, 11.005], [4.79, 7.698, 11.042], [4.838, 1.925, 11.001], [3.846, 10.576, 11.022], [3.852, 4.824, 11.02], [0.969, 9.616, 11.026], [0.95, 3.861, 11.017], [0.007, -0.011, 9.869], [-0.006, 5.782, 9.828], [2.882, 8.656, 9.832], [2.893, 2.893, 9.885], [4.812, 9.626, 8.572], [4.812, 3.85, 8.572], [0.963, 7.7, 8.572], [0.963, 1.925, 8.572], [1.925, 10.588, 8.572], [1.925, 4.812, 8.572], [3.85, 6.738, 8.572], [3.85, 0.963, 8.572], [2.888, 8.663, 7.351], [2.888, 2.888, 7.351], [5.775, 11.55, 7.35], [5.775, 5.775, 7.35], [1.92, 6.743, 6.147], [1.92, 0.968, 6.147], [4.807, 7.695, 6.148], [4.807, 1.92, 6.148], [3.855, 10.583, 6.148], [3.855, 4.808, 6.148], [0.967, 9.63, 6.148], [0.967, 3.854, 6.148], [5.775, 11.55, 5.5], [5.775, 5.774, 5.5], [2.887, 8.663, 5.5], [2.887, 2.888, 5.5], [5.927, 9.118, 15.822], [5.806, 5.296, 15.684], [5.707, 12.913, 15.839], [2.91, 9.048, 15.664], [3.05, 5.225, 15.81], [2.819, 12.967, 15.837], [4.263, 10.996, 15.692], [4.502, 7.265, 15.796], [4.33, 3.263, 15.834], [7.202, 11.07, 15.852], [7.39, 7.082, 15.785], [7.164, 3.346, 15.689], [5.766, 11.015, 17.788], [5.856, 7.168, 17.793], [5.816, 3.326, 17.772], [2.927, 11.013, 17.777], [2.964, 7.17, 17.79], [2.884, 3.324, 17.779], [4.375, 9.093, 17.8], [4.396, 5.246, 17.798], [4.335, 12.949, 17.836], [7.284, 9.095, 17.799], [7.268, 5.246, 17.8], [7.223, 12.94, 17.833], [5.813, 9.094, 19.78], [5.813, 5.244, 19.78], [5.813, 12.944, 19.78], [2.926, 9.094, 19.78], [2.926, 5.244, 19.78], [2.926, 12.944, 19.78], [4.37, 11.019, 19.78], [4.37, 7.169, 19.78], [4.37, 3.319, 19.78], [7.257, 11.019, 19.78], [7.257, 7.169, 19.78], [7.257, 3.319, 19.78], [5.813, 11.019, 21.773], [5.813, 7.169, 21.773], [5.813, 3.319, 21.773], [2.926, 11.019, 21.773], [2.926, 7.169, 21.773], [2.926, 3.319, 21.773], [4.37, 9.094, 21.773], [4.37, 5.244, 21.773], [4.37, 12.944, 21.773], [7.257, 9.094, 21.773], [7.257, 5.244, 21.773], [7.257, 12.944, 21.773]]}, "structure_relaxed_by_DFT": {"cell_angstrom": [[5.775, 0.0, 0.0], [0.0, 11.55, 0.0], [0.0, 0.0, 27.273]], "elements": ["Ta", "Ta", "Ta", "Ta", "Ta", "Ta", "Ta", "Ta", "B", "B", "B", "B", "Ta", "Ta", "Ta", "Ta", "Ta", "Ta", "Ta", "Ta", "B", "B", "B", "B", "Ta", "Ta", "Ta", "Ta", "Ta", "Ta", "Ta", "Ta", "B", "B", "B", "B", "Ta", "Ta", "Ta", "Ta", "Ta", "Ta", "Ta", "Ta", "B", "B", "B", "B", "Al", "Al", "Al", "Al", "Al", "Al", "Co", "Co", "Co", "Co", "Co", "Co", "Al", "Al", "Al", "Al", "Al", "Al", "Co", "Co", "Co", "Co", "Co", "Co", "Al", "Al", "Al", "Al", "Al", "Al", "Co", "Co", "Co", "Co", "Co", "Co", "Al", "Al", "Al", "Al", "Al", "Al", "Co", "Co", "Co", "Co", "Co", "Co"], "positions_angstrom": [[4.8, 9.679, 13.374], [4.769, 3.784, 13.402], [0.912, 7.659, 13.436], [1.156, 1.939, 13.389], [1.9, 10.653, 13.402], [1.899, 4.757, 13.364], [3.802, 6.758, 13.436], [4.044, 0.953, 13.383], [2.856, 8.668, 12.283], [2.916, 2.892, 12.135], [0.032, 11.541, 12.141], [-0.036, 5.765, 12.267], [1.926, 6.73, 10.995], [1.948, 0.946, 10.954], [4.812, 7.707, 10.997], [4.836, 1.939, 10.954], [3.833, 10.578, 10.975], [3.849, 4.836, 10.974], [0.964, 9.597, 10.978], [0.946, 3.856, 10.972], [0.005, -0.01, 9.838], [0.0, 5.787, 9.776], [2.888, 8.651, 9.77], [2.892, 2.894, 9.838], [4.812, 9.626, 8.572], [4.812, 3.85, 8.572], [0.963, 7.7, 8.572], [0.963, 1.925, 8.572], [1.925, 10.588, 8.572], [1.925, 4.812, 8.572], [3.85, 6.738, 8.572], [3.85, 0.963, 8.572], [2.888, 8.663, 7.351], [2.888, 2.888, 7.351], [5.775, 11.55, 7.35], [5.775, 5.775, 7.35], [1.92, 6.743, 6.147], [1.92, 0.968, 6.147], [4.807, 7.695, 6.148], [4.807, 1.92, 6.148], [3.855, 10.583, 6.148], [3.855, 4.808, 6.148], [0.967, 9.63, 6.148], [0.967, 3.854, 6.148], [5.775, 11.55, 5.5], [5.775, 5.774, 5.5], [2.887, 8.663, 5.5], [2.887, 2.888, 5.5], [5.901, 9.108, 15.77], [5.809, 5.303, 15.628], [5.693, 12.922, 15.782], [2.913, 9.05, 15.607], [3.028, 5.239, 15.759], [2.801, 12.968, 15.78], [4.249, 11.005, 15.611], [4.483, 7.248, 15.724], [4.313, 3.276, 15.731], [7.189, 11.06, 15.743], [7.374, 7.102, 15.713], [7.146, 3.347, 15.608], [5.762, 11.019, 17.709], [5.847, 7.172, 17.717], [5.798, 3.33, 17.694], [2.91, 11.015, 17.696], [2.956, 7.173, 17.715], [2.879, 3.326, 17.703], [4.365, 9.102, 17.718], [4.388, 5.247, 17.714], [4.321, 12.945, 17.747], [7.276, 9.097, 17.714], [7.257, 5.243, 17.719], [7.209, 12.951, 17.745], [5.804, 9.097, 19.707], [5.804, 5.247, 19.707], [5.804, 12.947, 19.707], [2.917, 9.097, 19.707], [2.917, 5.247, 19.707], [2.917, 12.947, 19.707], [4.36, 11.022, 19.707], [4.36, 7.172, 19.707], [4.36, 3.322, 19.707], [7.248, 11.022, 19.707], [7.248, 7.172, 19.707], [7.248, 3.322, 19.707], [5.804, 11.022, 21.7], [5.804, 7.172, 21.7], [5.804, 3.322, 21.7], [2.917, 11.022, 21.7], [2.917, 7.172, 21.7], [2.917, 3.322, 21.7], [4.36, 9.097, 21.7], [4.36, 5.247, 21.7], [4.36, 12.947, 21.7], [7.248, 9.097, 21.7], [7.248, 5.247, 21.7], [7.248, 12.947, 21.7]]}, "run_times": ["search of a film's placings with PET-MAD (96 atoms): 77 s on 16 vCPUs (AMD EPYC).", "r²SCAN+rVV10 relaxation of a slab, 5 runs (48 to 96 atoms): 30 to 265 s each on 16 vCPUs (AMD EPYC, Intel Xeon)."]}